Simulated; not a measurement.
{"formula": "RbY(TeO3)2", "space_group": "Pnma", "property": "relaxed structure and ground state", "method": {"name": "r²SCAN+D3", "program": "dft", "in_general": "The crystal is relaxed with density functional theory in a plane-wave PAW code, using r²SCAN+D3, with spin. That is r²SCAN, a meta-GGA functional, with the D3(BJ) correction for dispersion forces. DFT starts from a learned potential's guess (PET-MAD or PET-OMat) where that lies near the starting structure, and from the starting structure too where the guess goes far. A few collinear magnetic orders are tried wherever a moment survives, and the relaxation keeps the starting symmetry unless such an order lowers it. All this is at 0 K, for perfectly ordered crystals, without zero-point energy, spin–orbit coupling or a Hubbard U. D3 adds an attraction between pairs of atoms, whose strength goes by their elements and their numbers of neighbours. It is used with Becke–Johnson damping and without its three-body term. D4 has one, but its pair terms differ too, since they depend on charges and have other fitted numbers. In the binding between layers, chains or molecules, that difference outweighed the triples in about half of 38 crystals that we compared. For some elements the pairs' strength can change abruptly with the number of neighbours, which put steps of up to 75 meV per atom in the energies of their measured crystals as we scaled the cells. Such steps turned up with Cr, Mn, Fe, Co, Ni, Ge, Mo, Tc, Ru, Pd, In, Sn, W, Re, Tl and Pb, though seldom with some of them."}, "values": {"volume_Å3_per_atom": 17.52, "density_g_per_cm3": 4.98, "formation_energy_eV_per_atom": -2.071, "band_gap_eV": 3.38, "least_direct_gap_eV": 3.38, "magnetic_order": "none"}, "structure": {"cell": {"a": 13.656, "b": 6.065, "c": 8.46}, "sites": [["Rb", "4c", 0.1394, 0.25, 0.0119], ["Y", "4c", 0.4119, 0.25, 0.7817], ["Te", "4c", 0.1933, 0.25, 0.5042], ["Te", "4c", 0.4193, 0.25, 0.2187], ["O", "4c", 0.3281, 0.25, 0.5485], ["O", "4c", 0.4811, 0.25, 0.0216], ["O", "8d", 0.0132, 0.5138, 0.8071], ["O", "8d", 0.1951, 0.014, 0.3632]], "relaxed_in": "r²SCAN+D3", "starting_structure": "a measured one from the Crystallography Open Database", "before_relaxation": {"space_group": "Pnma", "cell": {"a": 13.728, "b": 6.041, "c": 8.632}, "sites": [["Rb", "4c", 0.1349, 0.25, 0.0065], ["Y", "4c", 0.4079, 0.25, 0.7876], ["Te", "4c", 0.1952, 0.25, 0.5048], ["Te", "4c", 0.4224, 0.25, 0.2177], ["O", "4c", 0.3275, 0.25, 0.5574], ["O", "4c", 0.4779, 0.25, 0.0215], ["O", "8d", 0.0092, 0.5141, 0.8013], ["O", "8d", 0.1981, 0.0138, 0.3682]]}}, "measured": ["Measured at 298 K: a = 13.728 Å, b = 6.041 Å and c = 8.632 Å (Kim et al., Inorganic Chemistry, 2014; COD 4341955). The relaxed volume is 2.1% smaller. In the measured cell, the relaxed fractional coordinates put every atom within 0.08 Å of its measured place."], "notes_on_the_results": {"notes": ["Relaxed RbY(TeO₃)₂: space group Pnma, 40 atoms in the primitive cell, 17.52 Å³ per atom, 4.98 g/cm³", "Neighbours: Rb has 10 O at 2.92 to 3.39 Å. Y has 6 O (3 at 2.24, 2 at 2.27 and 1 at 2.28 Å) [YO₆ octahedron]. Te1 and Te2 have 3 O at 1.86 to 1.88 Å [TeO₃ trigonal pyramid]. O1 and O3 have 1 Te at 1.86 to 1.88 Å, 1 Y at 2.24 to 2.28 Å and 2 Rb at 2.92 to 3.08 Å. O2 has 1 Te at 1.87 Å and 1 Y at 2.24 Å. O4 has 1 Te at 1.86 Å, 1 Y at 2.27 Å and 2 Rb at 3.04 and 3.39 Å. The shortest Rb–Te distance is 3.77 Å and Rb–Y 3.86 Å.", "Formation energy: −2.071 eV per atom, from bcc Rb (space group Im-3m), hcp Y (space group P6_3/mmc, ferromagnetic in r²SCAN+D3, unlike the real metal; the moments lower it by about 40 meV per atom), trigonal Te (space group P3_121) and O₂ molecules.", "Magnetism: no moments survive from a start with parallel spins.", "Band gap (r²SCAN+D3): 3.38 eV, direct, at Γ."]}, "run_times": {"this_calculation": ["The learned potential PET-MAD, first guess at the structure, which DFT may not use (40 atoms): 11 s on 4 vCPUs (Intel Xeon).", "r²SCAN+D3 single point, 2 runs (40 atoms): 9 s (12 k-points, spin-polarised) and 11 s (60 k-points) on 16 vCPUs (AMD EPYC).", "r²SCAN+D3 relaxation (40 atoms, 12 k-points, 8 steps): 16 s on 16 vCPUs (AMD EPYC).", "r²SCAN+D3 single point with band energies, 2 runs (40 atoms, 18 k-points): 9 s (bands at 7 k-points) and 22 s (bands at 80 k-points) on 16 vCPUs (AMD EPYC).", "s-dftd3, D3 dispersion energies at several volumes (40 atoms): 1 s on 4 vCPUs (Intel Xeon).", "Together these used 19 vCPU-minutes."]}}